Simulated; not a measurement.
{"formula": "Cr2ZrS4", "space_group": "C2/m", "property": "lattice thermal conductivity", "of": {"temperature_K": 300}, "method": {"name": "the phonons' Boltzmann equation with three-phonon, four-phonon and isotope scattering but none by electrons or spins, and wave-like tunnelling between branches, on forces from r²SCAN", "program": "The DFT code, phono3py 4.13 and FourPhonon 1.3, with our own scripts for the force constants", "known_error": "In our test on six metals, against the lattice's part in published calculations that have the electrons' scattering, three came within 15% and three were about 2 to 4 times too high, and four carbides and nitrides that we checked for their high values were 4 to 9 times too high."}, "notes": ["The crystal is taken as perfectly ordered, and any mixing of its elements on one kind of site, as in a solid solution, would usually lower the conductivity, and greatly if their masses differ widely.", "The conductivity is a mean over directions, for the perfect lattice as it is at 0 K, whether or not that survives to this temperature.", "The force constants were fitted to the forces in 206 randomly displaced supercells, without the long-range forces of Born charges, which need a gap.", "The forces are those of the ferromagnetic state that was calculated, at 0 K. Heat that the spins carry is left out, and so is their scattering of phonons. That scattering would lower the lattice's part, above all where the spins are disordered.", "In r²SCAN the crystal has no gap, or one of under 0.1 eV. Heat that electrons carry, which is most of a good metal's, is left out, and so is their scattering of phonons. In our test, InAs, InSb and black phosphorus, whose calculated gaps are under 0.1 eV, came within 13% of their measured conductivities. Cu, TiC and θ-TaN came within 15% of the lattice's part in published calculations that have that scattering, but W was 4 times as high. Al was about 2 to 3.5 times as high as published even without it. TiN, HfN, TaC and NbC, which were checked for their high values, were 4 to 9 times as high as published lattice parts.", "The strongest bonds set the cubic forces' share, which says little of a loosely held atom.", "The carriers' medians are weighted by the heat that each mode carries, and that of the free path needn't be the product of the other two. These medians follow whichever modes still carry the heat, so more scattering can raise them.", "Branches are counted from the lowest at each wavevector.", "The phonons' mesh has 1,530 wavevectors, and a listed mode's share of the heat is that of all its equivalent wavevectors together. The modes nearest Γ also stand for the longer waves that the mesh misses, so their shares, and those of the lowest frequencies, depend on the mesh.", "Tunnelling between branches is in the conductivity, and is left out of the shares of the heat and of the medians.", "An element's sites are numbered in the order in which the structure lists them.", "The heat capacity and the diffusivity too are the vibrations' alone.", "The supercells' electrons are smeared by 0.2 eV, which weakens any anomaly that comes from the Fermi surface.", "Wavevectors q are in the reciprocal axes of the conventional cell.", "The remaining notes are on the crystal's structure and ground state.", "Without a U, r²SCAN can turn an insulating sulfide or selenide with moments into a metal, as r²SCAN did GaV₄S₈ in our tests, though most such metals had no gap in HSE06 either.", "r²SCAN can give a metal moments that are too large, or that the real one lacks, and can choose the wrong order."], "structure": {"cell": {"a": 13.444, "b": 3.519, "c": 6.187, "beta": 117.25}, "sites": [["Cr", "4i", 0.2605, 0, 0.2734], ["Zr", "2a", 0, 0, 0], ["S", "4i", 0.1336, 0, 0.4577], ["S", "4i", 0.3624, 0, 0.0261]], "relaxed_in": "r²SCAN", "starting_structure": "a guess, made by putting other elements into another crystal's structure, and relaxing or resizing it with learned potentials"}, "values": {"conductivity_W_per_m_K": 4.6, "conductivity_by_axis_W_per_m_K": {"a": 4.4, "b": 5.2, "c": 3.8}, "principal_conductivities_W_per_m_K": [3.7, 5.0, 5.2], "isotopically_pure_conductivity_W_per_m_K": 4.7, "conductivity_in_100_nm_grains_W_per_m_K": 3.1, "conductivity_by_axis_within_one_100_nm_grain_W_per_m_K": {"a": 2.7, "b": 3.9, "c": 2.4}, "frequency_below_which_heat_is_carried_in_100_nm_grains_cm-1": {"50%": 80, "90%": 164}, "percent_of_heat_by_the_lowest_three_branches_in_100_nm_grains": 76, "lattice_thermal_diffusivity_mm2_per_s": 2.3, "isochoric_heat_capacity_MJ_per_m3_K": 2.01, "heat_carriers": {"median_free_path_nm": 31, "median_speed_km_per_s": 3.2, "median_lifetime_ps": 8.6, "percent_of_heat_capacity_that_carries_half_the_heat": 0.92}, "frequency_below_which_heat_is_carried_cm-1": {"50%": 65, "90%": 149}, "percent_of_heat_by_frequency_cm-1": {"0 to 20": 3, "20 to 40": 27, "40 to 60": 17, "60 to 80": 17, "80 to 100": 12, "100 to 120": 8, "120 to 140": 5, "140 to 160": 4, "160 to 180": 3, "over 180": 4}, "percent_of_heat_by_branch": {"1": 27, "2": 30, "3": 26, "4": 4, "5": 3, "6": 2, "7 to 21": 7}, "modes_that_carry_the_most_heat": [{"branch": 3, "at": "q = (1/5, 0, 0)", "equivalent_wavevectors": 2, "frequency_cm-1": 33, "speed_km_per_s": 6.0, "lifetime_ps": 65, "percent_of_heat": 3.7}, {"branch": 2, "at": "q = (1/5, 1/17, 0)", "equivalent_wavevectors": 4, "frequency_cm-1": 29, "speed_km_per_s": 3.8, "lifetime_ps": 62, "percent_of_heat": 2.5}, {"branch": 3, "at": "q = (0, 1/17, 0)", "equivalent_wavevectors": 2, "frequency_cm-1": 35, "speed_km_per_s": 6.0, "lifetime_ps": 39, "percent_of_heat": 2.4}, {"branch": 2, "at": "q = (1/5, 0, −1/9)", "equivalent_wavevectors": 2, "frequency_cm-1": 22, "speed_km_per_s": 3.3, "lifetime_ps": 110, "percent_of_heat": 2.2}, {"branch": 2, "at": "q = (0, 1/17, 1/9)", "equivalent_wavevectors": 4, "frequency_cm-1": 33, "speed_km_per_s": 3.8, "lifetime_ps": 50, "percent_of_heat": 2.1}, {"branch": 3, "at": "q = (1/5, 1/17, −1/9)", "equivalent_wavevectors": 4, "frequency_cm-1": 50, "speed_km_per_s": 5.6, "lifetime_ps": 20, "percent_of_heat": 1.8}, {"branch": 1, "at": "q = (1/5, 0, −1/9)", "equivalent_wavevectors": 2, "frequency_cm-1": 20, "speed_km_per_s": 3.1, "lifetime_ps": 92, "percent_of_heat": 1.6}, {"branch": 3, "at": "q = (0, 0, 1/9)", "equivalent_wavevectors": 2, "frequency_cm-1": 39, "speed_km_per_s": 5.9, "lifetime_ps": 24, "percent_of_heat": 1.5}], "heat_capacity_weighted_anharmonic_linewidth_percent_of_frequency": 1.8, "cubic_forces_at_classical_thermal_displacements_percent_of_harmonic": 20, "four_phonon_percent_of_heat_carrying_phonons_scattering": 3, "tunnelling_percent_of_conductivity": 3}, "ground_state": {"method": "r²SCAN", "program": "dft", "energy_above_hull_meV_per_atom": 47, "magnetic_order": "ferromagnetic"}, "notes_on_the_results": {"notes": ["The direction of the lowest principal value lies 16° from c.", "The conductivity would be 4% higher without four-phonon scattering, and 1% lower in the relaxation-time approximation.", "Our own correction for the longest sound waves, which phono3py's mesh samples poorly, gives 12% of the conductivity.", "The grains' walls are taken to scatter every phonon. The conductivity in grains includes 0.15 W/(m K) of tunnelling, which was calculated again with the walls' scattering added to the modes' widths. The values by axis within one grain include tunnelling.", "Tunnelling isn't calculated again for the mean values without four-phonon scattering and with one isotope of each element, but is held at 0.15 W/(m K).", "By the fitted force constants, the lowest optical mode at Γ is 115 cm⁻¹, moving the atoms mostly along b, with 49% of its kinetic energy on Zr, 25% on Cr and 25% on S (19% on S1); and the lowest mode of the waves that double the cell, at q = (1, 0, 1/2), is 58 cm⁻¹, with 34% of its kinetic energy on Zr, 34% on S (23% on S1 and 11% on S2) and 32% on Cr. A mode can be low because its atoms are heavy, so these shares needn't show which atom is held most loosely.", "A separate calculation of its harmonic spectrum, by frozen waves, found no imaginary mode at its own wavevectors."]}, "run_times": {"this_property": ["Drawing of randomly displaced supercells: 1 s on 4 vCPUs (AMD EPYC).", "r²SCAN single point, 210 runs (spin-polarised): from 11 s (21 atoms, 36 k-points) to 94 s (35 atoms, 42 k-points) on 16 vCPUs, summing to 2.1 h.", "phono3py and FourPhonon, phonon Boltzmann transport with three-phonon scattering and randomly sampled four-phonon processes, after a fit of force constants to given forces (7 atoms, 1,530 three-phonon q-points): 5.0 min on 16 vCPUs (Intel Xeon).", "Together these used 35 vCPU-hours."]}}